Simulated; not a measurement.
{"formula": "La7In3N2", "space_group": "Cmmm", "property": "plasma frequency and Fermi velocity", "method": {"name": "r²SCAN", "program": "The DFT code and BoltzTraP2 26.3.1", "known_error": "In our tests on 28 metals, its plasma frequencies missed the measured ones by 13% in the median and were mostly too high, most of all in the magnets Fe and FeSn, at 1.7 and 2.6 times the measured."}, "notes": ["BoltzTraP2 interpolated the bands from 307 irreducible k-points. The sums over the Fermi surface are at 300 K, without spin–orbit coupling. The plasma frequency is Drude's, unscreened. All electrons are taken to have one mean free path λ, which isn't calculated. Correlations that make electrons heavier are left out."], "values": {"plasma_frequency_eV": 2.7, "rms_fermi_velocity_1e5_m_per_s": 3.32, "resistivity_times_mean_free_path_1e-16_ohm_m2": 23.6, "lowest_plasma_frequency_eV": 2.16, "highest_plasma_frequency_eV": 3.1, "resistivity_times_mean_free_path_along_best_axis_1e-16_ohm_m2": 17.6, "resistivity_times_mean_free_path_along_worst_axis_1e-16_ohm_m2": 37.0}, "structure": {"cell": {"a": 5.161, "b": 25.24, "c": 5.09}, "sites": [["La", "2a", 0, 0, 0], ["La", "4i", 0, 0.201, 0], ["La", "4i", 0, 0.3977, 0], ["La", "4j", 0, 0.0982, 0.5], ["In", "2c", 0.5, 0, 0.5], ["In", "4j", 0, 0.3004, 0.5], ["N", "4i", 0, 0.103, 0]], "relaxed_in": "r²SCAN", "starting_structure": "a calculated one from the Alexandria database"}, "ground_state": {"method": "r²SCAN", "program": "dft", "energy_above_hull_meV_per_atom": 39, "magnetic_order": "none"}, "notes_on_the_results": {"notes": ["The plasma frequency is 3.10 eV along a, 2.76 along c and 2.16 along b, with a root mean square of 2.70. On their own k-mesh, these sums have 0.70 states per eV and atom at the Fermi level.", "The resistivity times λ is 17.6 × 10⁻¹⁶ Ω m² along a, 23.2 along c and 37.0 along b, with a harmonic mean of 23.6."]}, "run_times": {"this_property": ["r²SCAN single point with band energies, 5 runs (12 atoms, 128 k-points): from 14 s (bands at 60 k-points) to 50 s (bands at 320 k-points) on 16 vCPUs (AMD EPYC), summing to 2.6 min.", "BoltzTraP2, band interpolation and Boltzmann transport, 3 runs (12 atoms, 9 bands): from 3 s (60 irreducible k-points) to 3 s (307 irreducible k-points) on 4 vCPUs (Intel Xeon), summing to 9 s.", "Together these used 43 vCPU-minutes."]}}